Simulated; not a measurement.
{"defect": "interstitial H", "place": "2.2 Å into the amorphous GeO₂ from interface 1, Ge(111) under GeO₂", "stack": "GeO₂ on Ge(111)", "series": ["interstitial H in a stack of GeO₂ on Ge(111), by its depth at interface 1, Ge(111) under GeO₂"], "model": "The clean cell has 187 atoms and is 12.0 × 10.6 Å in the plane. It repeats 16 Å of Ge and 12 Å of amorphous GeO₂, with no vacuum. In the plane the Ge has r²SCAN's lattice constant (a = 5.677 Å). The film is one small, fully bonded network of about 3.7 g/cm³, which stands in for the glass. The channel's atoms with one, two and three bonds to O number 7, 0 and 1 at interface 1, and 7, 0 and 1 at interface 2. The cell is one of 48 networks that were annealed by switching bonds under a model of springs, with four H atoms on chosen sorts of site. The learned potential PET-MAD relaxed the lowest, and r²SCAN chose among eight for a low energy, a clean gap, a small field in the channel and a usual density. The cell was aged until 47 anneals and pushes with PET-MAD proposed nothing that r²SCAN put 0.01 eV lower. r²SCAN then relaxed its atoms and its period. A real interface has many local structures, and this is only one.", "method": "Plane-wave PAW DFT in our DFT code, with waves that fade out about a cutoff of 510 eV and end at 561, the one k-point (¼, ¼, ¼) and 0.01 eV of Gaussian smearing. The meta-GGA r²SCAN and the screened hybrid HSE06 each relaxed all the atoms, at a fixed lattice. The learned potential PET-MAD, which knows no charge, relaxed 70 starts near this site and proposed 26 forms. Rough neutral single points, and then the relaxed states' orbitals, suggested which charges could be stable with the Fermi level between about -1.6 and 1.8 eV on HSE06's scale below. No charge past ±4 was tried, nor past ±2 in a cell that differs from the clean one only by an O atom or an added H. r²SCAN relaxed the likeliest forms, and some that were built by rule, with the charge +1, 0 or −1. In each charge that it held, it also relaxed any new form among the lowest two that another learned potential found from those forms and 32 or more distortions. That search had two rounds, whose starts and forms are counted together, repeats included. The second had more and other distortions, and handed up to twice as many forms to r²SCAN. HSE06 relaxed the lowest of them and further starts, with the charge +1, 0 or −1. Each charge's lowest state was then solved again, in every functional, with a free spin and a search for lower electronic states. A charge counts only if it stays at the defect. Its periodic images are removed by this study's own solution of Komsa and Pasquarello's model, with a Gaussian charge and a fitted dipole between layers of calculated permittivity, lined up at the far atoms. As a check, HSE06 relaxed each state again in a cell of twice the area, without that search. A layer's band edges are calculated apart, in the same functional on a k-mesh, and lined up by the potential at its inner atoms. They are the bulk material's, and lack a thin layer's confinement, though a monolayer's are those of the lone sheet. A crystal's have r²SCAN's shift from spin–orbit coupling, which nothing else has, and a glass's lie in the tails of its bands. No energy has vibrations or temperature.", "known_errors": "Against 10 measured levels of dangling bonds at Si and SiC under SiO₂, HSE06 was 0.58 eV off on average (28% of the gap). That failed our check, as it did no better between like cases than predicting no change. On Si its +1/0 levels were on average 0.31 eV too low (28%), and its 0/−1 levels 0.13 eV too high (12%). On SiC those of a C adatom over a second-layer C, which may not be the measured centre, were 2.01 eV too high (62%). Against 46 measured levels of main-group defects in bulk crystals, placed in the middle of such stacks' channels, HSE06 gave a value for 43, and was 0.13 eV off on average (7% of the gap). That missed our marks, but beat predicting no change between like cases. Against 24 measured levels of transition metals placed likewise, HSE06 was 0.18 eV off on average (13% of the gap). That passed our check. Against 9 measured levels in insulators, which are less surely assigned, HSE06 gave a value for 7, and was 0.54 eV off on average (8% of the insulator's calculated gap), mostly too low. That missed our marks, but beat predicting no change between like cases. Against 36 measured valence offsets at insulators, HSE06 was 0.73 eV off on average (36% of their size), mostly too low. That missed our marks, but beat predicting no change between like cases. HSE06's isotropic hyperfine couplings were a median of 22% from 9 measured ones. That missed our marks, but beat predicting no change between like cases. This stack's HSE06 barrier for holes from Ge into amorphous GeO₂, as a mean over its interfaces, is 0.59 eV (15%) under the median of 3 laboratories' measurements, which span 0.9 eV. A 4×4 k-mesh moved r²SCAN's formation energies of seven defects by up to 0.03 eV (about 1%) in a stack on Si that is 12 Å wide, and a Si vacancy's by 0.18 eV (about 5%) in one of 11 Å. The search for forms had one round unless the method says two, and it can miss a lower one, above all in a glass. After one round, a harder search put some charge over 0.1 eV lower in r²SCAN in 18 of 70 random defects, by 0.55 eV on average (19% of those formation energies) and up to 1.3. After two, a third round did so in 8 of 50 others, by 0.47 eV on average (23% of those formation energies) and up to 1.0. A state with fewer than two unpaired electrons had our DFT code's light search for lower electronic states, and its standard one lowered none of 180 such states. In 139 defects, VASP's r²SCAN levels on the same structures differed by 0.02 eV on average (0.8% of the first layer's HSE06 gap).", "notes": ["In HSE06's charge 0 and −1 the H is no atom or hydride, but still a proton on an anion, and each electron beyond charge +1 lies on the stack's own atoms beside it.", "The defect may have further levels in its own layer's wider gap, since a charge whose orbital lies in the bands of Ge can't be kept on it here.", "At a level outside the gap of Ge, one of the two charges would in time give its carrier to those bands. It stays at the defect here, since this thin cell's gap is wider or its own atoms hold it."], "conventions": "Edges, levels and orbitals count from each functional's own valence edge of Ge, where that layer comes nearest to the defect. A formation energy has the Fermi level there, and exchanges atoms with H₂ molecules. Atoms keep their numbers in the clean stack. The near atoms' places count from the defect's centre, with z across the layers. Each is at its periodic image nearest that, so a bond may cross the cell's edge. An IAO charge is an atom's charge in our DFT code's intrinsic atomic orbitals. A distortion includes any shift of whole layers against each other, which so small a cell can exaggerate.", "band_edges_eV": {"HSE06": {"Ge": {"valence": 0.0, "conduction": 0.67}, "amorphous GeO₂": {"valence": -3.36, "conduction": 1.82}}, "HISS": {"Ge": {"valence": 0.0, "conduction": 0.93}, "amorphous GeO₂": {"valence": -3.87, "conduction": 2.42}}, "TASK": {"Ge": {"valence": 0.0, "conduction": 0.73}, "amorphous GeO₂": {"valence": -2.95, "conduction": 2.28}}, "r²SCAN": {"Ge": {"valence": 0.0, "conduction": 0.26}, "amorphous GeO₂": {"valence": -2.7, "conduction": 1.24}}, "G₀W₀ from HSE06, in the bulk crystal, on HSE06's scale, with no like correction to the defect's levels": {"known_error": "G₀W₀'s edges aren't shown to be better than the hybrids'.", "Ge": {"valence": -0.51, "conduction": 0.27}}}, "lowest held charges as the Fermi level rises through the gap of Ge": {"HSE06": ["+1", "−1"], "HISS": ["+1"], "TASK": ["+1", "−1"], "r²SCAN": ["+1"]}, "charge_transition_levels": [{"charges": "+1/0", "eV": {"HSE06": 0.78, "HISS": 1.05, "TASK": 0.68, "r²SCAN": 0.52}, "against Ge": {"over the conduction edge": ["HSE06", "HISS", "r²SCAN"], "in the gap": ["TASK"]}, "in_HSE06": {"both_charges_can_be_the_lowest": false, "that without the shift of the whole Ge against the rest": 9.9, "note_on_the_distortion": "Its largest move is O161's, about 6 Å from the defect, and may be a rearrangement of the stack's own. The atoms within 5 Å of the defect give 7.2 Å√u.", "from the edges of Ge, eV": {"over_valence": 0.78, "under_conduction": -0.11}, "from the edges of amorphous GeO₂, eV": {"over_valence": 4.14, "under_conduction": 1.04}, "at the fixed atoms of charge 0": {"vertical_level_eV": 0.16, "relaxation_energy_eV": 0.62}, "eV in a cell of twice the area": 0.75}}, {"charges": "+1/−1", "eV": {"HSE06": 0.64, "HISS": 0.93, "TASK": 0.55, "r²SCAN": 0.41}, "against Ge": {"in the gap": ["HSE06", "TASK"], "over the conduction edge": ["HISS", "r²SCAN"]}, "in_HSE06": {"both_charges_can_be_the_lowest": true, "mass_weighted_distortion_angstrom_root_u": 19.2, "that without the shift of the whole Ge against the rest": 16.7, "note": "The two charges differ in their bonds, so the distortion and any relaxation energy include that rebonding, which may have a barrier.", "from the edges of Ge, eV": {"over_valence": 0.64, "under_conduction": 0.03}, "from the edges of amorphous GeO₂, eV": {"over_valence": 4.0, "under_conduction": 1.18}, "eV in a cell of twice the area": 0.62}}, {"charges": "0/−1", "eV": {"HSE06": 0.5, "HISS": 0.81, "TASK": 0.43, "r²SCAN": 0.3}, "against Ge": {"in the gap": ["HSE06", "HISS", "TASK"], "over the conduction edge": ["r²SCAN"]}, "in_HSE06": {"both_charges_can_be_the_lowest": false, "that without the shift of the whole Ge against the rest": 8.3, "note": "The two charges differ in their bonds, so the distortion and any relaxation energy include that rebonding, which may have a barrier.", "from the edges of Ge, eV": {"over_valence": 0.5, "under_conduction": 0.16}, "from the edges of amorphous GeO₂, eV": {"over_valence": 3.86, "under_conduction": 1.32}, "at the fixed atoms of charge −1": {"vertical_level_eV": 0.03, "relaxation_energy_eV": 0.47}, "eV in a cell of twice the area": 0.49}}], "U = E(q+1) + E(q−1) − 2E(q), in eV, by q": {"0": {"HSE06": -0.28, "HISS": -0.24, "TASK": -0.25, "r²SCAN": -0.22}}, "charge_states": [{"charge": "+1", "formation_energy_eV": {"HSE06": -0.25, "HISS": -0.38, "r²SCAN": 0.0}, "in_HSE06": {"net_spin_moment_mu_B": 0, "atoms": [{"atom": "H188", "bonds_angstrom": {"O130": 1.023}, "iao_charge": 0.39}], "new_bonds_angstrom": {"O130–H188": 1.02}, "largest_move_of_a_host_atom_angstrom": {"within 5 Å": 0.45, "beyond": 0.2}, "included_correction_for_periodic_images_eV": 0.11, "near_atoms_angstrom": {"H188": [-0.03, -0.2, 0.11], "O130": [0.61, 0.55, -0.17], "O147": [-1.12, -0.97, 0.73], "Ge108": [-0.31, 2.06, -0.85], "Ge106": [2.41, 0.4, 0.13], "Ge100": [-0.67, -1.03, 2.45], "O135": [-1.73, 2.3, 0.11], "O132": [2.57, -1.29, 0.44], "O146": [-0.16, 0.56, 2.9], "Ge123": [-2.19, -2.06, -0.18], "O158": [0.86, -2.46, -1.67], "O129": [-2.37, -1.3, -1.71], "O165": [0.94, 3.07, -0.21], "O142": [0.73, -2.04, 2.58], "O149": [2.9, 1.37, 1.49], "Ge115": [2.01, -2.55, 1.53], "Ge86": [-0.4, 1.55, -3.28]}}, "change of HSE06's formation energy in a cell of twice the area, eV": 0.0, "higher_forms_without_the_electronic_search": {"r²SCAN": [{"eV_higher": 0.14, "net_spin_moment_mu_B": 0, "new_bonds_angstrom": {"O158–H188": 1.02}}, {"eV_higher": 0.24, "net_spin_moment_mu_B": 0, "new_bonds_angstrom": {"O132–H188": 1.03}}, {"eV_higher": 1.07, "net_spin_moment_mu_B": 0, "new_bonds_angstrom": {"Ge86–H188": 1.87, "Ge108–H188": 1.62}, "broken_bonds_angstrom": {"Ge86–Ge108": 3.31}}]}}, {"charge": "0", "formation_energy_eV": {"HSE06": 0.53, "HISS": 0.67, "r²SCAN": 0.52}, "in_HSE06": {"net_spin_moment_mu_B": 1, "atoms": [{"atom": "H188", "bonds_angstrom": {"O130": 0.993}, "iao_charge": 0.39}, {"atom": "Ge86", "bonds_angstrom": {"Ge80": 2.427, "Ge75": 2.459, "Ge73": 2.497, "Ge108": 2.705}, "bond_angles_degrees": [94.4, 100.3, 103.1, 106.6, 108.5, 141.0], "iao_charge": -0.03, "iao_charge_in_the_clean_stack": -0.03}], "new_bonds_angstrom": {"O130–H188": 0.99}, "largest_move_of_a_host_atom_angstrom": {"within 5 Å": 0.77, "beyond": 1.05}, "hirshfeld_spins": {"Ge86": 0.27, "Ge108": 0.18, "Ge73": 0.11, "O165": 0.05}, "hyperfine_couplings_MHz": [{"atom": "Ge108", "isotope": "Ge-73", "isotropic": -334.9, "principal_values": [-346.8, -330.1, -327.7]}, {"atom": "Ge86", "isotope": "Ge-73", "isotropic": -318.6, "principal_values": [-339.4, -310.3, -306.1]}, {"atom": "Ge73", "isotope": "Ge-73", "isotropic": -65.9, "principal_values": [-75.8, -61.7, -60.2]}, {"atom": "O135", "isotope": "O-17", "isotropic": -47.0, "principal_values": [-58.8, -41.6, -40.6]}], "localised_orbitals": [{"eV": 0.2, "spin": "up", "filling": 1.0, "share_on_the_near_atoms": 0.49, "largest_shares": {"Ge86": 0.24, "Ge108": 0.15, "Ge73": 0.11, "Ge64": 0.05}}], "included_correction_for_periodic_images_eV": -0.01, "near_atoms_angstrom": {"H188": [0.0, 0.0, 0.0], "O130": [0.63, 0.73, -0.21], "O147": [-1.19, -0.89, 0.66], "Ge106": [2.37, 0.45, 0.11], "Ge108": [-0.34, 2.51, -0.68], "Ge100": [-0.75, -0.97, 2.37], "O132": [2.5, -1.26, 0.43], "O146": [-0.21, 0.59, 2.89], "O135": [-1.44, 2.53, 0.71], "Ge123": [-2.18, -2.05, -0.25], "O158": [0.82, -2.5, -1.74], "O129": [-2.33, -1.36, -1.81], "O142": [0.6, -2.05, 2.51], "O165": [1.1, 3.23, 0.08], "Ge86": [-0.42, 1.38, -3.13], "Ge115": [1.93, -2.53, 1.5], "O149": [2.9, 1.35, 1.51], "Ge73": [-0.29, -0.85, -4.25], "Ge75": [1.62, 2.51, -3.92], "Ge80": [-2.35, 2.52, -4.07]}}, "change of HSE06's formation energy in a cell of twice the area, eV": -0.03, "higher_forms_without_the_electronic_search": {"HSE06": [{"eV_higher": 0.19, "net_spin_moment_mu_B": 1, "new_bonds_angstrom": {"O158–H188": 0.97}, "broken_bonds_angstrom": {"Ge82–O158": 2.42}}], "r²SCAN": [{"eV_higher": 0.17, "net_spin_moment_mu_B": 1, "new_bonds_angstrom": {"O158–H188": 0.98}, "broken_bonds_angstrom": {"Ge82–O158": 2.42}}, {"eV_higher": 0.55, "net_spin_moment_mu_B": 1, "new_bonds_angstrom": {"Ge108–H188": 1.53}, "broken_bonds_angstrom": {"Ge86–Ge108": 3.39}}, {"eV_higher": 0.7, "net_spin_moment_mu_B": 1, "new_bonds_angstrom": {"Ge82–H188": 1.53}, "broken_bonds_angstrom": {"Ge78–Ge82": 2.97}}, {"eV_higher": 0.87, "net_spin_moment_mu_B": 1, "new_bonds_angstrom": {"Ge86–H188": 1.55}, "broken_bonds_angstrom": {"Ge73–Ge86": 3.3}}]}}, {"charge": "−1", "formation_energy_eV": {"HSE06": 1.03, "HISS": 1.48, "r²SCAN": 0.83}, "in_HSE06": {"net_spin_moment_mu_B": 0, "atoms": [{"atom": "H188", "bonds_angstrom": {"O130": 0.976}, "iao_charge": 0.39}, {"atom": "Ge86", "bonds_angstrom": {"Ge80": 2.471, "Ge73": 2.497, "Ge75": 2.506}, "bond_angles_degrees": [95.9, 97.9, 99.5], "iao_charge": -0.09, "iao_charge_in_the_clean_stack": -0.03}, {"atom": "Ge108", "bonds_angstrom": {"O135": 1.782, "O165": 1.828}, "bond_angles_degrees": [93.5], "iao_charge": 0.89, "iao_charge_in_the_clean_stack": 1.33}, {"atom": "O130", "bonds_angstrom": {"H188": 0.976, "Ge106": 1.756}, "bond_angles_degrees": [116.4], "iao_charge": -0.76, "iao_charge_in_the_clean_stack": -0.83}], "new_bonds_angstrom": {"O130–H188": 0.98}, "broken_bonds_angstrom": {"Ge86–Ge108": 2.99, "Ge108–O130": 2.38}, "largest_move_of_a_host_atom_angstrom": {"within 5 Å": 1.34, "beyond": 1.43}, "localised_orbitals": [{"eV": 0.12, "spin": "both", "filling": 1.0, "share_on_the_near_atoms": 0.42, "largest_shares": {"Ge86": 0.25, "Ge108": 0.11, "Ge73": 0.11, "Ge64": 0.05}}], "included_correction_for_periodic_images_eV": -0.02, "near_atoms_angstrom": {"H188": [0.16, 0.2, -0.06], "O130": [0.82, 0.91, -0.09], "O147": [-1.18, -0.8, 0.6], "Ge106": [2.5, 0.43, 0.09], "Ge100": [-0.72, -0.93, 2.3], "O132": [2.6, -1.29, 0.4], "Ge123": [-2.18, -1.98, -0.27], "O146": [-0.21, 0.6, 2.92], "Ge108": [-0.31, 2.97, -0.46], "Ge86": [-0.45, 1.18, -2.85], "O135": [-1.38, 2.69, 0.93], "O158": [0.8, -2.48, -1.79], "O142": [0.64, -2.0, 2.44], "O129": [-2.35, -1.38, -1.87], "Ge115": [1.96, -2.53, 1.45], "O149": [3.08, 1.32, 1.47], "O165": [1.03, 3.68, 0.56], "Ge73": [-0.3, -0.84, -4.31], "Ge75": [1.51, 2.37, -3.88], "Ge80": [-2.24, 2.4, -4.03]}}, "change of HSE06's formation energy in a cell of twice the area, eV": -0.04, "higher_forms_without_the_electronic_search": {"r²SCAN": [{"eV_higher": 0.2, "net_spin_moment_mu_B": 0, "new_bonds_angstrom": {"O158–H188": 0.97}, "broken_bonds_angstrom": {"Ge82–O158": 2.62}}, {"eV_higher": 0.23, "net_spin_moment_mu_B": 0, "new_bonds_angstrom": {"Ge82–H188": 1.53}}, {"eV_higher": 0.28, "net_spin_moment_mu_B": 0, "new_bonds_angstrom": {"Ge78–H188": 1.54}, "broken_bonds_angstrom": {"Ge69–Ge78": 3.35}}, {"eV_higher": 0.57, "net_spin_moment_mu_B": 0, "new_bonds_angstrom": {"Ge108–H188": 1.5}, "broken_bonds_angstrom": {"Ge86–Ge108": 3.13}}, {"eV_higher": 0.88, "net_spin_moment_mu_B": 0, "new_bonds_angstrom": {"Ge86–H188": 1.57}}, {"eV_higher": 0.95, "net_spin_moment_mu_B": 0, "new_bonds_angstrom": {"Ge87–H188": 1.66}}]}}], "agreement_of_the_functionals": {"formation_energies_of_one_sign": "3 of 3"}, "run_times": ["r²SCAN relaxation in our DFT code (187 atoms): 116 s on 16 vCPUs (AMD EPYC).", "search of the defect's forms with the learned potential PET-MAD, 2 runs (188 atoms): 270 to 341 s each on 16 vCPUs (AMD EPYC, Intel Xeon).", "r²SCAN single point with a search for lower states in our DFT code (187 atoms): 158 s on 16 vCPUs (AMD EPYC).", "r²SCAN rough single points on the proposed forms in our DFT code, 8 runs (188 atoms): 28 to 178 s each on 16 vCPUs (AMD EPYC, AMD EPYC 9755, Intel Xeon, Intel Xeon 6975P-C).", "r²SCAN relaxation in our DFT code, 32 runs (187 to 188 atoms): 11 to 25 s each on one H100.", "relaxations with a learned potential, and not DFT, 6 runs (188 atoms): 7 to 18 s each on one shared H100.", "r²SCAN single point with a search for lower states in our DFT code, 3 runs (188 atoms): 12 to 15 s each on one H100.", "HSE06 relaxation in our DFT code (187 atoms): 456 s on 16 vCPUs (AMD EPYC).", "HSE06 single point with a search for lower states in our DFT code, 6 runs (187 to 188 atoms): 40 to 46 s each on one H100.", "HSE06 relaxation in our DFT code, 7 runs (188 to 375 atoms): 19 to 169 s each on one H100.", "HISS single point with a search for lower states in our DFT code, 3 runs (188 atoms): 56 to 57 s each on one H100.", "HISS single point with a search for lower states in our DFT code (187 atoms): 71 s on one H200.", "TASK single point with a search for lower states in our DFT code, 3 runs (188 atoms): 13 to 16 s each on one H100.", "TASK single point with a search for lower states in our DFT code (187 atoms): 157 s on 16 vCPUs (AMD EPYC).", "HSE06 relaxation in our DFT code (374 atoms): 2,540 s on 60 vCPUs (Intel Xeon)."]}